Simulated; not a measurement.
{"formula": "YSc5Ni2", "space_group": "Cmcm", "property": "electric field gradients and quadrupole couplings", "method": {"name": "r²SCAN", "program": "our DFT code", "known_error": "In our tests on 74 crystals, none a known magnet or with a U, 83 quadrupole couplings lay typically 10% from the measured ones, but small ones can be far off, and in four salts with nearly degenerate d orbitals Fe's Mössbauer splittings were mostly 1.6 to 3 times too large."}, "notes": ["The gradients are for atoms at rest. Vzz is the tensor's principal value of largest size. A coupling is the size of eQVzz/h, for the isotope's tabulated quadrupole moment Q (Stone, IAEA, INDC(NDS)-0833, 2021). A site's number counts its element's sites in the structure's order.", "The gradient at Ni is less sure than the known error says. In our repeats of gradients over 0.3 × 10²¹ V/m² that passed our other checks, our DFT code's and VASP's sizes differed by over a quarter at 17 of 48 sites of Ni and 12 of 44 of Ir, against 4% of all others.", "The gradients are those of the magnetic state, whose order, uneven filling of the orbitals or slight distortion can give a site a gradient or an asymmetry that the structure's symmetry forbids. Where it makes a site's atoms differ, the largest is given. An NQR line leaves out the hyperfine field of that order, which would split it."], "caution": "Some of these results are doubtful; see the notes after them.", "structure": {"cell": {"a": 3.466, "b": 12.042, "c": 16.801}, "sites": [["Y", "4c", 0, 0.1432, 0.25], ["Sc", "4c", 0, 0.8766, 0.25], ["Sc", "8f", 0, 0.1607, 0.0494], ["Sc", "8f", 0, 0.436, 0.097], ["Ni", "8f", 0, 0.2347, 0.6263]], "relaxed_in": "r²SCAN", "starting_structure": "a calculated one from the Alexandria database"}, "values": {"sites": {"Y": {"Vzz_1e21_V_per_m2": -1.8, "asymmetry": 0.93}, "Sc1": {"Vzz_1e21_V_per_m2": -0.68, "asymmetry": 0.3, "Vzz_axis": "along c", "isotope": "45Sc", "quadrupole_coupling_size_MHz": 3.6, "highest_NQR_line_MHz": 0.765}, "Sc2": {"Vzz_1e21_V_per_m2": 1.17, "asymmetry": 0.42, "Vzz_axis": "at 78° to its shortest bond (to Ni)", "isotope": "45Sc", "quadrupole_coupling_size_MHz": 6.21, "highest_NQR_line_MHz": 1.31}, "Sc3": {"Vzz_1e21_V_per_m2": 2.32, "asymmetry": 0.11, "Vzz_axis": "at 88° to its shortest bond (to Ni)", "isotope": "45Sc", "quadrupole_coupling_size_MHz": 12.4, "highest_NQR_line_MHz": 2.64}, "Ni": {"Vzz_1e21_V_per_m2": -6.83, "asymmetry": 0.95, "isotope": "61Ni", "quadrupole_coupling_size_MHz": 26.7, "highest_NQR_line_MHz": 15.3}}}, "ground_state": {"method": "r²SCAN", "program": "our DFT code", "energy_above_hull_meV_per_atom": 93, "magnetic_order": "antiferromagnetic"}, "notes_on_the_results": {"notes": ["At Y and Ni, a coarser mesh of k-points may change the gradient by up to a quarter, or by 0.04 × 10²¹ V/m² where it is small.", "Where the asymmetry is near 1, Vzz's sign and axis say little.", "The remaining notes are on the crystal's structure and ground state.", "Only some starts reach its moments, and DFT often gives such a metal moments that the real one lacks, so this one's may not be real."]}, "run_times": {"this_property": ["Our DFT code, r²SCAN single point with electric field gradients, 2 runs (32 atoms, spin-polarised): 96 s (84 k-points) and 8.2 min (180 k-points) on 16 vCPUs."]}}